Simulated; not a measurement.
{"formula": "Ba2YbTaO6", "space_group": "R-3", "property": "effective masses", "method": {"name": "r²SCAN without spin–orbit coupling or phonons, as the bare bands' conductivity masses, averaged over each edge's carriers at 300 K", "program": "The DFT code and BoltzTraP2 26.3.1"}, "notes": ["A carrier's mass is the harmonic mean over directions.", "The distance to the next band is the least at one k-point, among the states within 0.1 eV of the edge.", "A density-of-states mass is that of one band with both spins which would hold as many carriers.", "Spin–orbit coupling on its heavy atoms can change the masses markedly.", "The moments are held in their order, which a real crystal may have lost at 300 K. Another order, even of nearly the same energy, can halve or double a heavy mass.", "Coordinates of k are in the reciprocal axes of the conventional cell.", "The remaining notes are on the crystal's structure and ground state.", "r²SCAN binds trivalent Yb too weakly, by about 0.6 eV for each Yb atom beyond its usual error, and divalent YbCl₂ by 0.4, in our tests against measurement. It also puts Yb's filled 4f levels too high, which narrows the gap of a compound of divalent Yb or closes it.", "Beside the open 4f shell of trivalent Ce, Eu or Yb, the gap in r²SCAN usually opens at the 4f levels, and was 4 to 8 times too narrow in our tests on five oxides.", "With spin–orbit coupling a gap in r²SCAN is usually too narrow, so it needn't be nearer the real one than the gap without.", "r²SCAN can choose the wrong magnetic order, or give one to a crystal that really has none."], "caution": "Some of these results are doubtful; see the notes after them.", "values": {"electron_mass_mₑ": 13, "electron_masses_by_direction_mₑ": {"in the ab plane": 14, "along c": 11}, "electron_density_of_states_mass_mₑ": 6.7, "effective_density_of_conduction_states_at_300_K_per_cm3": 4.4e+20, "conduction_bottom_at": "zone-boundary point k = (0, 0, 1.5)", "distance_to_the_next_conduction_band_of_its_spin_eV": 2.73, "distance_to_the_conduction_bottom_of_the_other_spin_eV": 2.61, "hole_mass_mₑ": 3.8, "hole_masses_by_direction_mₑ": {"in the ab plane": 4.5, "along c": 2.9}, "hole_density_of_states_mass_mₑ": 3.8, "effective_density_of_valence_states_at_300_K_per_cm3": 1.9e+20, "valence_top_at": "Γ", "distance_to_the_next_valence_band_of_its_spin_eV": 0.0, "distance_to_the_valence_top_of_the_other_spin_eV": 0.44}, "structure": {"cell": {"a": 5.946, "c": 14.504}, "sites": [["Ba", "6c", 0, 0, 0.2503], ["Yb", "3a", 0, 0, 0], ["Ta", "3b", 0, 0, 0.5], ["O", "18f", 0.0176, 0.4929, 0.2461]], "relaxed_in": "r²SCAN", "starting_structure": "a guess, made by putting other elements into another crystal's structure, and relaxing or resizing it with learned potentials"}, "ground_state": {"method": "r²SCAN", "program": "dft", "energy_above_hull_meV_per_atom": 0, "magnetic_order": "ferromagnetic", "kind_of_order_is_decided_in_this_method": false}, "notes_on_the_results": {"notes": ["Two bands of one spin meet at the valence top, to within 5 meV.", "The gap of these bands, 0.88 eV, is well under HSE06's, 4.92, so their edges may be other states than the real ones, or have other shapes.", "The remaining notes are on the crystal's structure and ground state.", "The crystal's relaxation began in space group I4/m with 10 atoms in the primitive cell, and didn't keep that symmetry.", "The magnetic order is undecided, since the lowest states are too close to rank with confidence.", "The gap depends on the order: in r²SCAN and on the same k-points, another state, with opposed spins and no net moment, has a gap that is 0.11 eV wider.", "The starting and relaxed structures are both distorted forms of one more symmetric crystal, but about different axes of it. The given structure, and any values by direction, are those of one domain of that distortion. A mixture of domains, or warmth, could average the distortion out."], "on_the_method": {"known_error": "We have no test on magnets or on bands as narrow as its electrons' and holes', whose masses depend strongly on the functional, and whose real carriers often hop as small polarons."}}, "run_times": {"this_property": ["r²SCAN single point with band energies, 5 runs (10 atoms, 7×7×7 k-mesh, spin-polarised): from 25 s (bands at 320 k-points) to 55 s (bands at 295 k-points) on 16 vCPUs, summing to 3.5 min.", "BoltzTraP2, band interpolation and Boltzmann transport (10 atoms, 6 bands, 693 irreducible k-points): 13 s on 4 vCPUs (AMD EPYC).", "Together these used 56 vCPU-minutes."]}}